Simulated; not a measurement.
{"formula": "Sr2PtSn6", "space_group": "Amm2", "property": "Bader charges", "method": {"name": "r²SCAN, with Bader's analysis of the density", "program": "our DFT code", "known_error": "In our tests on over 100 crystals, our DFT code's and VASP's mean charges of an element differed by 0.01 e in the median, and by about 0.3 e at most, in perchlorates, where our DFT code's match a calculation with all the electrons."}, "notes": ["Sites are numbered by element in the order of the structure's list, and are given only where an element's atoms differ by 0.05 e or more.", "A Bader charge is not an oxidation state: in a salt it's usually smaller, and in an alloy it also counts how the atoms share the space.", "Our own script averages the atoms' charges, and gives any maximum of the density on a bond between two like atoms of a non-metal or metalloid to those atoms.", "Electrons between the atoms, as in an electride, count as an atom's unless the density has a maximum there.", "The values leave out spin–orbit coupling.", "The remaining notes are on the crystal's structure and ground state.", "r²SCAN puts grey tin, the reference for Sn, about 0.1 eV per atom too far below white tin, the metal (against the real difference in Mehl et al., arXiv:2010.07168). So a metal's formation energy can be about 0.1 eV too high for each Sn atom, as our fit to measured intermetallics also finds, with a wide scatter. That changes its energy above the hull only where elemental Sn is a competing phase."], "structure": {"cell": {"a": 4.578, "b": 4.503, "c": 25.294}, "sites": [["Sr", "2a", 0, 0, 0], ["Sr", "2a", 0, 0, 0.3313], ["Pt", "2b", 0.5, 0, 0.5527], ["Sn", "2a", 0, 0, 0.6096], ["Sn", "2a", 0, 0, 0.7231], ["Sn", "2b", 0.5, 0, 0.1111], ["Sn", "2b", 0.5, 0, 0.2249], ["Sn", "2b", 0.5, 0, 0.4488], ["Sn", "2b", 0.5, 0, 0.8807]], "relaxed_in": "r²SCAN", "starting_structure": "a calculated one from the Alexandria database"}, "values": {"mean_charges_e": {"Sr": 1.39, "Pt": -1.39, "Sn": -0.23}, "charges_of_unlike_sites_e": {"Sn1": 0.2, "Sn2": -0.22, "Sn3": 0.23, "Sn4": -0.26, "Sn5": -0.5, "Sn6": -0.84}, "mean_basin_volumes_Å3": {"Sr": 20.4, "Pt": 27.8, "Sn": 32.0}}, "ground_state": {"method": "r²SCAN", "program": "our DFT code", "energy_above_hull_meV_per_atom": 50, "magnetic_order": "none"}, "run_times": {"this_property": ["Our DFT code, r²SCAN single point with Bader charges (9 atoms, 432 k-points): 80 s on 4 vCPUs (Intel Xeon)."]}}